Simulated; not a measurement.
{"formula": "KZn4(BO3)3", "space_group": "P2/c", "property": "the gap and the moments in HISS, a hybrid with two range separations", "method": {"name": "a middle-range hybrid, starting from the crystal as relaxed in r²SCAN", "program": "dft", "run_in": "HISS", "in_general": "HISS has exact exchange only at middle range (Lucero et al., 2012). Spin–orbit coupling and zero-point motion are left out. Allowing for those, in our tests it usually beat HSE06 in main-group semiconductors above 1.5 eV (tetrahedral ones mostly within 0.3), copper and silver halides, and wide-gap ionic crystals, though there it stays too narrow. Narrower gaps were too wide, and transition-metal oxides' by up to 3 eV. The DFT code gives the levels and the moments, and our own scripts find the band edges among them.", "caveats": ["The authors of HISS fitted its three parameters partly to the band gaps of a small set of solids, and this crystal may have been among them."]}, "notes": ["The DFT code calculated the crystal as relaxed in r²SCAN, with no atom moved, in HISS, which has exact exchange only at middle range, on PBE: at most 36%, where two electrons are 0.8 Å apart, and none where they meet or are far apart."], "values": {"band_gap_by_HISS_in_eV": 5.72, "excess_of_the_least_direct_gap_over_the_band_gap_by_HISS_in_eV": 0.02}, "structure": {"cell": {"a": 6.891, "b": 4.99, "c": 12.508, "beta": 92.81}, "sites": [["K", "2e", 0, 0.2012, 0.25], ["Zn", "4g", 0.208, 0.337, 0.5601], ["Zn", "4g", 0.4881, 0.1515, 0.1231], ["B", "2f", 0.5, 0.6557, 0.25], ["B", "4g", 0.1868, 0.1507, 0.9502], ["O", "2f", 0.5, 0.3793, 0.25], ["O", "4g", 0.039, 0.2497, 0.8882], ["O", "4g", 0.2576, 0.1091, 0.4337], ["O", "4g", 0.2742, 0.2943, 0.0347], ["O", "4g", 0.4072, 0.2066, 0.6674]], "relaxed_in": "r²SCAN", "starting_structure": "a measured one from the Crystallography Open Database"}, "notes_on_the_results": {"notes": ["Band gap (HISS): 5.72 eV, indirect, from the zone-boundary point k = (0.5, 0.5, −0.5) to Γ. The least direct gap is 5.74 eV, at Γ. r²SCAN's own gap is 3.43 eV, and its least direct gap is 3.45 eV. Here k is in the reciprocal axes of the conventional cell."]}, "run_times": {"this_calculation": ["HISS single point with band energies (34 atoms, 18 k-points, bands at 6 k-points): 3.5 min on 16 vCPUs (AMD EPYC)."]}}